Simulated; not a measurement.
{"property": "binding of a point defect to a dislocation", "host": "AlN", "host_structure": "wurtzite", "dislocation": "perfect basal screw dislocation", "burgers_vector": "1/3⟨11-20⟩, 3.11 Å long", "line": "⟨11-20⟩", "form": "shuffle set, in the middle of a six-membered ring (rings as seen along the line)", "defect": "Y in place of Al", "series": ["Substitutes for Al, and its vacancy, at the perfect basal screw dislocation (shuffle set) in AlN, by defect", "Y in place of Al at the dislocations of AlN, by dislocation"], "definition": "The defect's energy in the perfect crystal less that at its best place found at the core, each over the same cell without it, so that a positive value means attraction. The defect is defined by the atoms added and removed, and may take any shape. The main value has the Fermi level at the middle of each method's own gap, and on each side the charge that HSE06 makes stable there, among those found. The cores' own bands keep their filling.", "cell": "A periodic cell of 576 atoms, 12.4 Å long along the line, has two straight dislocations of opposite sign. Each lies 15 Å from the nearest other, and the cell was strained to cancel its mean stress, except along the line. They were begun undissociated, and the cell is too small for widely split partials. One dislocation takes the defect.", "method": "Plane-wave PAW DFT in our DFT code, at 0 K, with no vibrations or spin–orbit coupling. Every run has a cutoff of 330 eV (the middle of its fade, and below the program's default for many elements) and Gaussian smearing of 0.01 eV. r²SCAN relaxed the structures, at its own lattice. The values in HSE06 and a dielectric-dependent r²SCAN hybrid (23.6% exact exchange, which is 1/ε∞ in r²SCAN) are single points on those. Each supercell's energy follows our DFT code's search for lower electronic states, magnetic ones included. The reference is a perfect supercell of 576 atoms with the same length along the line. Forces are under 0.02 eV/Å, at the k-point (¼, ¼, ¼). Charged cells have Kumagai and Oba's correction, with r²SCAN's static permittivity (a mean of 8.2), and the two cells are aligned by the potential at the atoms farthest from the cores. A charge counts only where our own test finds its carriers bound to the defect, and not spread through the cell or along a core. A carrier that only a hybrid's own relaxation would trap is missed.", "search": "At the core the learned potential PET-MAD made 57 relaxations, from unlike sites and from random leaps. At each charge of the main search another learned potential relaxed 35 starts. DFT relaxed 7 structures: the lowest of those and some sites picked for their strain or bonding, and at other charges its own lowest. The perfect crystal was searched likewise, with 3 in DFT.", "known_errors": "This kind of calculation missed its small check against measurements. In Si, r²SCAN binds neutral O 44% and neutral B 90% more strongly than measured, and neutral Au 53% more weakly, though measurements average over sites. A weaker check of sites, mostly against images of nitride alloys, passed with 9 of 10: in eight cases in GaN, AlN and diamond (four from one experiment) r²SCAN puts the solute on the observed side of the core, as its size alone would, and in GaN it picks the dislocation that gathers more Al, but not the one that gathers more Mg. Binding energies in other hosts, and the charge levels, are unchecked. In 15 repeats, a cell with 1.8 times the atoms changed r²SCAN's binding by 0.025 eV (3%) on average, and by up to 0.08 eV (20%) for a charged dopant in GaAs. In 5, a longer line changed it by 0.016 eV (1%) on average. In 29 random cases, two searches from different seeds, one twice as wide and neither with exchanges of atoms, gave main values within 0.05 eV in 25. For a vacancy and an interstitial in SiC they differed by 0.6 and 0.7 eV (19 and 66%). In 6 cases the energy at some charge differed by over 0.1 eV, so the other charges and the levels are less sure. On 67 bindings in 14 semiconductors, r²SCAN in VASP differed by 0.024 eV (2%) on average, and at most by 0.18 eV (43%), for Cu in InP. That leaves out five in which VASP ended in another spin state, and those in which it gave no value. In 58 tests of r²SCAN, PBEsol and RPBE on small cells, these settings gave forces within 0.5% of those at 600 eV with the default cores.", "charge": {"at_the_core": 0, "in_the_perfect_crystal": 0}, "binding_energy_eV": {"r²SCAN": 2.1, "HSE06": 2.05, "dielectric-dependent r²SCAN hybrid": 2.17}, "agreement": "All find attraction. They span 0.12 eV, or 6% of their mean size.", "by_charge": {"+2": {"r²SCAN at the core": "not calculated", "r²SCAN in the perfect crystal": "leaves holes in a band"}, "+1": {"r²SCAN at the core": "5 N at 2.23–2.72 Å, 1.0 μB, but not stable while the clean core is neutral, so the core itself may hold these carriers", "r²SCAN in the perfect crystal": "not calculated"}, "0": {"r²SCAN at the core": "5 N at 2.22–2.75 Å, 0.0 μB", "r²SCAN in the perfect crystal": "4 N at 2.16–2.20 Å, 0.0 μB", "binding_eV": {"r²SCAN": 2.1, "HSE06": 2.05}}, "−2": {"r²SCAN at the core": "not calculated", "r²SCAN in the perfect crystal": "leaves electrons in a band"}}, "charge_levels": {"about": "Transitions between the charges that count, in eV above the perfect crystal's valence edge, so with no shallow, hydrogen-like ones. HSE06 has only the charges that r²SCAN makes stable in or near its gap, at the core or in the crystal. The core's are given only within the window in which the clean core stays neutral, as judged by the clean array's bands and by opening a bond to trap two carriers, with like trials of one. Here it's narrowed by a deeper trap, which separate runs found by relaxing a guest's charged form without the guest.", "r²SCAN": {"crystal's_gap": 4.91, "in_the_perfect_crystal": "none found", "window": [0.28, 4.6], "at_the_core": "none found", "binding_eV_with_the_Fermi_level_at_the_window's_ends": [2.1, 2.1]}, "HSE06": {"crystal's_gap": 5.59, "in_the_perfect_crystal": "none found", "window": [0.27, 5.17], "at_the_core": "none found", "binding_eV_with_the_Fermi_level_at_the_window's_ends": [2.05, 2.05]}}, "by_place": {"about": "r²SCAN's binding at each unlike place that it relaxed, with the charge 0 there and in the perfect crystal.", "columns": ["x from the core's middle (Å)", "y", "the clean site's volume (% over the crystal's)", "nearest atoms", "binding (eV)"], "rows": [[0.9, -0.8, 3.4, "5 N at 2.22–2.75 Å", 2.1], [-0.7, 1.6, 2.7, "5 N at 2.21–2.56 Å", 1.69], [1.9, 1.6, -0.3, "4 N at 2.15–2.27 Å", 0.62], [7.3, 6.6, 0.0, "4 N at 2.16–2.20 Å", 0.01, "between the dislocations"]]}, "structures_in_r²SCAN": {"about": "Of the main states. Atoms are given in Å from the guest, with z along the line, and at the core y normal to (0001). The crystal's nearest neighbours are 1.89 Å apart. A Löwdin charge depends on its basis, and suits only a comparison of the two places.", "clean_core": {"period_ang": 3.11, "in_6.21_ang_of_line": {"rings_of_3_4_5_or_7_atoms": {}, "atoms_without_their_four_usual_neighbours": {}}, "shortest_and_longest_bonds_ang": {"Al–N": [1.84, 2.08]}, "least_and_greatest_bond_angle_deg": [91, 133]}, "at_the_core": {"ang_from_the_core's_middle": 1.2, "clean_site's_Voronoi_volume_percent_over_the_crystal's": 3.4, "clean_site's_neighbours": {"N": 4}, "electron's_potential_energy_at_the_clean_site_over_the_far_atoms'_eV": -0.65, "nearest_atoms": "5 N at 2.22–2.75 Å", "ang_off_its_site": 0.09, "host_atoms_that_moved_over_0.3_bonds": 0, "Lowdin_charge_e": 1.08, "moment_added_to_the_cell_muB": 0.0, "atoms": ["Y 0.00 0.00 0.00", "N 1.19 -0.65 1.76", "N 1.15 -0.71 -1.77", "N -1.91 -0.68 -0.99", "N 0.08 2.15 0.79", "N -1.60 -0.58 2.17", "Al -2.77 0.01 0.49", "Al 1.03 2.60 -0.81", "N 0.04 1.85 -2.33", "N 0.09 -3.00 -0.22", "Al 1.08 -2.50 1.44", "Al -1.76 -2.53 -0.69", "Al 2.84 -0.03 -1.40", "Al 0.09 -0.09 -3.19", "Al 0.14 -0.01 3.19", "N -2.66 1.87 -0.04", "Al 1.06 -2.54 -1.77", "Al -1.69 2.54 1.40", "Al 2.89 0.01 1.80"]}, "in_the_perfect_crystal": {"nearest_atoms": "4 N at 2.16–2.20 Å", "ang_off_its_site": 0.07, "host_atoms_that_moved_over_0.3_bonds": 0, "Lowdin_charge_e": 1.02, "moment_added_to_the_cell_muB": 0.0, "relaxation_volume_from_the_cell's_pressure_ang3": 12.8, "atoms": ["Y 0.00 0.00 0.00", "N -1.05 -0.61 -1.79", "N -1.05 -0.61 1.79", "N 2.07 -0.61 0.00", "N -0.01 2.20 0.00", "N 0.00 -2.92 0.00", "Al 1.87 -2.47 0.00", "Al -0.94 -2.46 1.62", "Al -0.94 -2.46 -1.62", "Al -0.03 0.07 -3.17", "Al -0.03 0.07 3.17", "Al 2.77 0.06 -1.57", "Al 2.77 0.06 1.58", "Al 1.82 2.62 0.00", "Al -2.76 0.07 -1.61", "Al -2.76 0.06 1.61", "Al -0.92 2.62 -1.57", "Al -0.92 2.62 1.58"]}}, "run_times": ["r²SCAN relaxation of the host alone in the dipole's cell, with a search for lower electronic states, in our DFT code (576 atoms): 324 s on 16 vCPUs (AMD EPYC).", "a search of a defect's sites and shapes, with the learned potential PET-MAD, 2 runs (576 atoms): 205 to 257 s each on 16 vCPUs (AMD EPYC).", "r²SCAN relaxation of the defect in the dipole's cell, with a search for lower electronic states, in our DFT code, 7 runs (576 atoms): 22 to 41 s each on one H100.", "relaxations with a learned potential, and not DFT, 7 runs (576 atoms): 5 to 27 s each on one shared H100.", "HSE06 single point of the defect in the dipole's cell, with a search for lower electronic states, in our DFT code, 2 runs (576 atoms): 31 to 42 s each on one H100.", "HSE06 single point of the host alone in the dipole's cell, with a search for lower electronic states, in our DFT code (576 atoms): 27 s on one H200.", "r²SCAN relaxation of carriers that the clean core traps, in the dipole's cell, with a search for lower electronic states, in our DFT code, 4 runs (576 atoms): 396 to 1,771 s each on 16 vCPUs (AMD EPYC, Intel Xeon).", "HSE06 single point of carriers that the clean core traps, in the dipole's cell, with a search for lower electronic states, in our DFT code (576 atoms): 1,418 s on 32 vCPUs (AMD EPYC).", "dielectric-dependent r²SCAN hybrid single point of the defect in the dipole's cell, with a search for lower electronic states, in our DFT code (576 atoms): 43 s on one H100.", "dielectric-dependent r²SCAN hybrid single point of the host alone in the dipole's cell, with a search for lower electronic states, in our DFT code (576 atoms): 50 s on one H200.", "r²SCAN relaxation of the host alone in the perfect supercell, with a search for lower electronic states, in our DFT code (576 atoms): 280 s on 16 vCPUs (AMD EPYC).", "r²SCAN relaxation of the defect in the perfect supercell, with a search for lower electronic states, in our DFT code, 3 runs (576 atoms): 22 to 36 s each on one H100.", "HSE06 single point of the defect in the perfect supercell, with a search for lower electronic states, in our DFT code (576 atoms): 38 s on one H100.", "HSE06 single point of the host alone in the perfect supercell, with a search for lower electronic states, in our DFT code (576 atoms): 33 s on one H100.", "dielectric-dependent r²SCAN hybrid single point of the defect in the perfect supercell, with a search for lower electronic states, in our DFT code (576 atoms): 44 s on one H100.", "dielectric-dependent r²SCAN hybrid single point of the host alone in the perfect supercell, with a search for lower electronic states, in our DFT code (576 atoms): 37 s on one H200."]}